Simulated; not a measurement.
{"formula": "BaAgW2O8", "space_group": "P-1", "property": "electric field gradients and quadrupole couplings", "method": {"name": "r²SCAN", "program": "dft", "known_error": "In our tests on 74 crystals, none a known magnet or with a U, 83 quadrupole couplings lay typically 10% from the measured ones, but small ones can be far off, and in four salts with nearly degenerate d orbitals Fe's Mössbauer splittings were mostly 1.6 to 3 times too large."}, "notes": ["The gradients are for atoms at rest. Vzz is the tensor's principal value of largest size. A coupling is the size of eQVzz/h, for the isotope's tabulated quadrupole moment Q (Stone, IAEA, INDC(NDS)-0833, 2021). A site's number counts its element's sites in the structure's order.", "Spin–orbit coupling is left out, which can move the gradients at and beside W. In our tests it moved some heavy elements' by next to nothing, and Bi's in Bi₂Se₃ by over half.", "We haven't compared a gradient at W with measurement, so the known error doesn't cover it.", "The gradients are those of the magnetic state, whose order, uneven filling of the orbitals or slight distortion can give a site a gradient or an asymmetry that the structure's symmetry forbids. Where it makes a site's atoms differ, the largest is given. An NQR line leaves out the hyperfine field of that order, which would split it.", "The remaining notes are on the crystal's structure and ground state.", "r²SCAN can choose the wrong magnetic order, or give one to a crystal that really has none."], "caution": "Some of these results are doubtful; see the notes after them.", "structure": {"cell": {"a": 4.965, "b": 6.244, "c": 6.738, "alpha": 108.26, "beta": 91.32, "gamma": 110.83}, "sites": [["Ag", "1a", 0, 0, 0], ["Ba", "1f", 0.5, 0, 0.5], ["W", "2i", 0.2476, 0.5222, 0.8453], ["O", "2i", 0.1355, 0.676, 0.1601], ["O", "2i", 0.2258, 0.7853, 0.797], ["O", "2i", 0.285, 0.3461, 0.5961], ["O", "2i", 0.3519, 0.3113, 0.0043]], "relaxed_in": "r²SCAN", "starting_structure": "a calculated one from the Alexandria database"}, "values": {"sites": {"Ag": {"Vzz_1e21_V_per_m2": -3.39, "asymmetry": 0.53}, "Ba": {"Vzz_1e21_V_per_m2": -13.3, "asymmetry": 0.8, "isotope": "137Ba", "quadrupole_coupling_size_MHz": 76.2, "highest_NQR_line_MHz": 42.0}, "W": {"Vzz_1e21_V_per_m2": -16.4, "asymmetry": 0.75}, "O1": {"Vzz_1e21_V_per_m2": 2.6, "asymmetry": 0.17, "Vzz_axis": "at 24° to its shortest bond (to W)", "isotope": "17O", "quadrupole_coupling_size_MHz": 1.61, "highest_NQR_line_MHz": 0.479}, "O2": {"Vzz_1e21_V_per_m2": 4.55, "asymmetry": 0.08, "Vzz_axis": "at 58° to its shortest bond (to W)", "isotope": "17O", "quadrupole_coupling_size_MHz": 2.82, "highest_NQR_line_MHz": 0.844}, "O3": {"Vzz_1e21_V_per_m2": -2.19, "asymmetry": 0.56, "Vzz_axis": "towards a neighbouring W", "isotope": "17O", "quadrupole_coupling_size_MHz": 1.36, "highest_NQR_line_MHz": 0.386}, "O4": {"Vzz_1e21_V_per_m2": -6.86, "asymmetry": 0.87, "Vzz_axis": "at 84° to its shortest bond (to W)", "isotope": "17O", "quadrupole_coupling_size_MHz": 4.25, "highest_NQR_line_MHz": 1.15}}}, "ground_state": {"method": "r²SCAN", "program": "dft", "energy_above_hull_meV_per_atom": 40, "magnetic_order": "antiferromagnetic"}, "notes_on_the_results": {"notes": ["By Löwdin's projections, O1's p orbital along the axis of Vzz holds 1.59 electrons, and the two across it 1.68 each on average; O2's p orbital along the axis of Vzz holds 1.57 electrons, and the two across it 1.65 each on average; O4's p orbital along the axis of Vzz holds 1.77 electrons, and the two across it 1.61 each on average. These counts move charge from anions to cations, so they compare only between sites with like neighbours, and to about 0.03 electron. In our tests an imbalance of under 0.2 electron followed the gradient poorly.", "Where the asymmetry is near 1, Vzz's sign and axis say little.", "The remaining notes are on the crystal's structure and ground state.", "Without a U, the gap in r²SCAN of a compound with moments on an open d shell can be several times too narrow."]}, "run_times": {"this_property": ["r²SCAN single point with electric field gradients (24 atoms, 280 k-points, spin-polarised): 61 s on 16 vCPUs (AMD EPYC).", "r²SCAN single point (24 atoms, 280 k-points, spin-polarised): 1.8 min on 16 vCPUs (AMD EPYC).", "Together these used 45 vCPU-minutes."]}}